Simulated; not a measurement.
{"fragment": "SiBrI3", "formula": "SiBrI3", "face": "ZrSi₂(021)", "about": "Part of a network of reactions for the thermal atomic layer deposition of ZrSi2 on itself. The slab was cut from the crystal at rev-vdW-DF2's lattice (a = 3.698, b = 14.789, c = 3.674 Å), and is 8.9 Å thick, with its lowest 56% of atoms held and Si outermost. In rev-vdW-DF2 it had the lowest surface energy, by only 2.8%, of 36 endings of 9 low-index faces that aren't polar, each in its smallest cell, at chemical potentials midway between those of the film's equilibria with its two neighbouring solids. In rev-vdW-DF2's tests of this slab with Cl, CO and an adatom, a finer k-mesh than the energies' moved an energy of adsorption by up to 0.02 eV (1.3%), a wider cell (where the site was the same) by 0.03 eV (2.3%), and more held layers by 0.10 eV (7.1%), where the percentages are of those energies' mean size. By rev-vdW-DF2's static energies this ending would take up more Si even at the film's Si-poor limit, so a lone fragment here binds to a face that would probably be partly covered.", "method": "Plane-wave PAW DFT. rev-vdW-DF2 made the structures and vibrations, from starts that learned potentials proposed, and r²SCAN+rVV10, optB88-vdW and RPBE are single points on those structures. optB88-vdW is close kin to rev-vdW-DF2, so their agreement shows little, and RPBE has no dispersion, so it binds large fragments too weakly. A star marks what is adsorbed. Each fragment is alone in its cell on a clean face, where a film that grows is crowded and rough. Energies are electronic, with no zero-point energy unless they say so. The slab is Zr18Si36, with its lowest 30 atoms held, in a cell of 0.92 nm² by 27.5 Å, with a dipole correction. Its k-mesh is 2×2 shifted for structures and 3×3 for energies, which are extrapolated from a Gaussian smearing of 0.2 eV. Each energy had a search for lower electronic states. rev-vdW-DF2's also tested for a magnet, and the other methods have spin only where it found one. Free molecules and solids were relaxed in rev-vdW-DF2 too, in cells and meshes of their own, and each method has one cutoff for them and the slab. Atoms count as bonded within 1.22 times the sum of their covalent radii plus 0.1 Å, and hollows of different stacking aren't told apart. Wavenumbers are with the slab held still, so by the reduced mass the stretch of a bond to one of its atoms is too low, by up to about half where that atom is much the lighter.", "search": "The learned potential PET-MAD relaxed 112 starts, which were made by bringing the free molecule down onto the face, so a form that lies behind a barrier isn't among them. It then tried 96 changes to the lowest. Another learned potential relaxed 144 more starts. DFT relaxed 5 of the proposed structures.", "known_errors": ["Against 9 binding energies of H, O and small molecules on Ru, Rh and Ir, derived from measurements, the mean absolute error was 0.33 eV (29% of the mean size) in rev-vdW-DF2, 0.49 (43%) in r²SCAN+rVV10, 0.33 (29%) in optB88-vdW and 0.29 (25%) in RPBE. In rev-vdW-DF2, all of them were too strong. RPBE's error is mostly that of NH₃ and two alkanes, which it binds too weakly or not at all. In rev-vdW-DF2, 7 differences between them of over 0.2 eV (0.61 on average) were 25% off, and 100% had the right sign. So rev-vdW-DF2 missed our pass mark (0.2 eV and 25%, with differences under 50% off and 85% right in sign). Trends between faces are barely tested. No measured case had a halogen, a precursor or a large ligand, or was on Mo or a compound.", "A random 75 early fragments were searched again, about three times as hard and from another seed. In rev-vdW-DF2 that found a state over 0.1 eV lower (3% of a mean formation energy) in 6 of them, by at most 0.8 eV. The larger ones among them had had about 50 to 65 starts on PET-MAD, where later ones have 112."], "first_starts_that_became_something_else_on_PET-MAD": {"SiBrI2* + I*": 7, "SiBrI* + 2 I*": 1, "SiI2* + Br* + I*": 1}, "adsorption_energy_eV": {"reaction": "SiBrI3(g) → SiBrI3*", "rev-vdW-DF2": -0.97, "r²SCAN+rVV10": -0.7, "optB88-vdW": -1.0, "RPBE": 0.6, "range": "1.60 eV, 196% of their mean size (0.30 eV without RPBE)", "signs": "differ, but only by RPBE's"}, "formation_energy_eV": {"reaction": "HBr(g) + SiH4(g) + 3 HI(g) → SiBrI3* + 4 H2(g)", "rev-vdW-DF2": -3.71, "r²SCAN+rVV10": -3.54, "optB88-vdW": -3.82, "RPBE": -1.79, "range": "2.03 eV, 63% of their mean size (0.28 eV without RPBE)", "signs": "agree"}, "desorption": {"about": "Whole, by detailed balance with an ideal gas, assuming that every collision sticks with no barrier, on 15 sites a nm². It may react sooner. The adsorbate's atoms vibrate harmonically on a rigid slab, with imaginary modes and those under 50 cm⁻¹ raised to that, which understates the entropy of what is loosely bound.", "°C": [200, 300, 400], "rev-vdW-DF2_zero_point_change_on_adsorbing_eV": -0.01, "free_energy_of_adsorption_at_10_Pa_eV": {"rev-vdW-DF2": [0.31, 0.57, 0.82], "r²SCAN+rVV10": [0.58, 0.83, 1.08], "optB88-vdW": [0.28, 0.53, 0.78]}, "log10_rate_constant_per_s": {"rev-vdW-DF2": [6.9, 8.5, 9.6], "r²SCAN+rVV10": [9.7, 10.9, 11.6], "optB88-vdW": [6.6, 8.2, 9.4], "range": [3.1, 2.7, 2.2]}, "unbound_at_this_structure_or_too_weakly_bound_for_a_rate_in": ["RPBE"]}, "in_rev-vdW-DF2": {"bonded": "I to 1 Zr (×3)", "bonds_to_the_slab_Å": {"I3–Zr(s)": [3.14], "I4–Zr(s)": [3.19], "I5–Zr(s)": [3.14]}, "own_bonds_Å": {"Br1–Si2": 2.25, "Si2–I3": 2.61, "Si2–I4": 2.7, "Si2–I5": 2.61}, "bader_charge_e": -0.41, "bader_charges_e": {"Br1": -0.6, "Si2": 1.15, "I3": -0.33, "I4": -0.29, "I5": -0.33}, "work_function_eV": {"clean": 4.95, "with_it": 4.72}, "d_band_centre_of_the_bonded_atoms_when_clean_eV": 1.3, "largest_move_of_a_slab_atom_Å": 0.18, "wavenumbers_cm-1": "16i 24 30 38 42 46 51 55 67 76 76 90 276 292 400", "poses_and_their_eV_above_it_on_the_structures_mesh": [["I to 1 Zr (×3)", 0.0], ["I to 1 Zr (×2)", 0.16]], "structure_Å": "Br1 0.00 0.00 5.08; Si2 -0.11 0.08 2.83; I3 -0.07 2.59 2.14; I4 1.98 -1.33 1.85; I5 -2.43 -0.92 2.14; Zr(s) -0.42 2.51 -0.98; Zr(s) 2.47 -1.66 -1.28; Zr(s) -2.48 -0.56 -0.98"}, "doubts": ["Some of these results are doubtful; see the notes after them."], "notes_on_the_results": {"doubts": ["In DFT 3 of its 5 starts didn't stay whole, and the lowest of those became SiBr* + 3 I*, so this minimum may be a high and short-lived one, whose energy is no guide to how strongly the face binds it."]}, "run_times": ["a search for a fragment's poses with the learned potential PET-MAD (59 atoms): 507 s on 16 vCPUs (Intel Xeon).", "relaxations with a learned potential, and not DFT (59 atoms): 19 s on one shared H100.", "rev-vdW-DF2 relaxation of a slab, 7 runs (54 to 59 atoms): 18 to 313 s each on 16 vCPUs (AMD EPYC, Intel Xeon).", "rev-vdW-DF2 single point on a slab, with a search for lower electronic states, 3 runs (54 to 59 atoms): 10 to 330 s each on 16 vCPUs (AMD EPYC, Intel Xeon).", "r²SCAN+rVV10 single point on a slab, with a search for lower electronic states, 2 runs (54 to 59 atoms): 92 to 227 s each on 16 vCPUs (AMD EPYC, Intel Xeon).", "optB88-vdW single point on a slab, with a search for lower electronic states, 2 runs (54 to 59 atoms): 29 to 75 s each on 16 vCPUs (Intel Xeon).", "RPBE single point on a slab, with a search for lower electronic states, 2 runs (54 to 59 atoms): 42 to 62 s each on 16 vCPUs (Intel Xeon).", "rev-vdW-DF2 force constants of an adsorbate by finite differences in the DFT code (59 atoms): 235 s on 16 vCPUs (AMD EPYC)."]}